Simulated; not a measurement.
{"subject": "Diffusion of one Rh adatom at an A step (with a square microfacet), with Ru in every second site of its edge, of Rh(111)", "series": ["Rh adatoms at an A step (with a square microfacet) of Rh(111), with a solute in its edge, in which the solute changes"], "substrate": "The cell has Rh₇₈Ru₂ and one adatom, in 10.69 × 11.02 Å at 90°, and is 24.1 Å high. It was cut from the fcc crystal (a = 3.780 Å in PBEsol), with close-packed rows along x, and its lowest 40 atoms are held. The slab is the vicinal (3 2 2) face, whose straight steps have no kinks and lie only four or five rows apart. The added element's arrangement is a chosen model, and wasn't compared with others, such as mixed, clustered or misfitted ones. The clean slab was relaxed in each semilocal method, also from one random shake, which found nothing lower by over 0.02 eV. No other reconstruction was tried, whatever the real face does.", "method": {"PBEsol": "Plane-wave PAW in the DFT code, with a cutoff of 420 eV (the middle of a smooth one), 3 × 3 k-points centred on Γ, Gaussian smearing of 0.15 eV extrapolated to zero, and a dipole correction. Sites and saddles were run without spin, unless a test of each found a lower magnetic state. Each site and saddle is converged to 0.03 eV/Å on DFT's own forces, and each saddle's DFT curvature along its path is negative or nearly zero, unless a doubt says otherwise. Forces had an SCF tolerance of 1e-6 eV an atom, which is looser than the default. Each energy had the default, and the program's search for lower electronic states. In a magnetic slab that search keeps the order of the slab's moments.", "r²SCAN+rVV10": "Converged in the same way at its own lattice constant (+0.2%), with a cutoff of 450 eV. It had a search of its own, from PBEsol's paths.", "RPBE": "Converged in the same way at its own lattice constant (+1.9%), with a cutoff of 420 eV. Its points began at PBEsol's, and it had no search of its own for other sites or paths.", "search": "The learned potential PET-MAD-S v1.6.0, corrected to this case's 42 PBEsol points, proposed the structures. From 26 unlike places it found 8 sites and traced 5 paths between sites, and 6 exchanges with one surface atom, of which DFT followed the lowest if it came within about 0.6 eV of the hops. Every energy here is DFT's, but which sites a saddle joins, and the stability of each point in other directions, rest on that corrected potential.", "left_out": "The energies have no zero-point or thermal part, and no spin–orbit coupling. The cell is neutral, and the surface has no defects but those named."}, "known_errors": ["Against 5 measured barriers along steps, r²SCAN+rVV10's median error is 35% (0.27 eV), and against 10 measured Ehrlich–Schwoebel barriers it is 0.15 eV (120% of their mean size), with 0.68 eV the worst. PBEsol's are 39% and 136%, and RPBE's 30% and 98%. Always guessing the median measured value would err by 18% and 0.05 eV (44%), so both miss our marks. It was noticed afterwards that one measured descent probably counts from a trap at the step's brink. Counted so, r²SCAN+rVV10's median error falls to 0.10 eV (85%), which still misses. Real steps have kinks, at which descent can be easier. On flat faces, mostly of metals, r²SCAN+rVV10's barriers have a median error of 26% against 87 measurements, which misses our mark of 20%.", "Against 26 measured adsorption energies of metal atoms, nearly all on metals, r²SCAN+rVV10's median error is 26% (0.53 eV; always guessing the measured median gives 15%), and it binds too strongly in 21. That misses our mark of 10%.", "A harder search from other starts, begun on another potential, was made for 7 random cases of this sort (1 slower one had not ended, and may do worse). It changed none of 27 barriers by over 0.03 eV, and 1 more had a value in only one of the searches. Rearranged structures are only met by chance, and it met one over 0.1 eV below the usual search's lowest in none of those cases.", "In 4 random cases at steps, one more layer with a finer k-mesh and more vacuum changed barriers by a mean of 0.02 eV (4% of their mean size) and at most 0.05 eV, and adsorption energies by a mean of 0.01 eV (1% or less of their mean size) and at most 0.01 eV. It changed one case's Ehrlich–Schwoebel barriers by more, from +0.09 to -0.06 eV by a hop, and from -0.07 to -0.16 by exchange. Wider terraces weren't tried. "], "meanings": "An adsorption energy is from the clean slab and the free atom, and is negative where the atom binds. The terrace's hop runs along the step, between the first and second rows behind the edge's own. A barrier for descending counts from the lowest site at the brink, or from the terrace's if the brink has none. An Ehrlich–Schwoebel barrier is the descent's saddle less that of the terrace's hop. In an exchange the adatom takes the place of an atom of the edge, and pushes it out to the step's foot. Exchange on the terrace and along the foot isn't covered, though on some (100) faces it is the terrace's easier move.", "doubts": ["Some of these results are doubtful; see the notes after them."], "energies_eV": {"barrier for hopping on the terrace": {"r²SCAN+rVV10": 0.203}, "barrier for hopping along the step's foot": {"PBEsol": 0.931, "r²SCAN+rVV10": 0.84, "RPBE": 0.828}, "barrier for descending by a hop": {"PBEsol": 0.589, "r²SCAN+rVV10": 0.535, "RPBE": 0.464}, "Ehrlich–Schwoebel barrier, by a hop": {"r²SCAN+rVV10": 0.187, "RPBE": 0.007}, "barrier for descending by exchange": {"PBEsol": 0.432, "r²SCAN+rVV10": 0.267, "RPBE": 0.409}, "Ehrlich–Schwoebel barrier, by exchange": {"r²SCAN+rVV10": -0.082, "RPBE": -0.048}, "energy at the step's foot, from the terrace": {"PBEsol": -1.342, "r²SCAN+rVV10": -1.275, "RPBE": -1.079}, "adsorption energy at the step's foot": {"PBEsol": -6.445, "r²SCAN+rVV10": -5.534, "RPBE": -4.861}}, "agreement_between_methods": ["The barrier for hopping along the step's foot spans 0.103 eV among these 3 methods, or 12% of their mean size.", "The adsorption energy at the step's foot spans 1.584 eV among these 3 methods, or 28% of their mean size.", "Of descent by a hop and descent by exchange, descent by exchange is lower in PBEsol, r²SCAN+rVV10 and RPBE.", "They agree on the sign of each energy that more than one of them gives."], "rates_per_second": {"about": "At 25, 100, 250 and 400 °C, for crossing one copy of that saddle from the site that its barrier counts from, by transition-state theory with no tunnelling or recrossing. Every method takes PBEsol's prefactors, which treat the adatom alone, on a held slab, as a quantum harmonic oscillator. The prefactors haven't been checked against measurements, and an error of 0.1 eV in a barrier changes a rate 49-fold at 25 °C and 5.6-fold at 400 °C.", "hopping on the terrace": {"prefactor": "2.7e12, 2.7e12, 2.7e12, 2.6e12 (from vibrations of 3.1, 3.2 and 5.8 THz at the site, and 3.6 and 5.9 THz across the saddle)", "PBEsol": "3.9e7, 3.6e8, 4.7e9, 1.9e10", "r²SCAN+rVV10": "9.9e8, 4.8e9, 2.9e10, 8.0e10", "RPBE": "2.3e8, 1.5e9, 1.3e10, 4.2e10", "fastest_over_slowest": "25, 13, 6.3, 4.2"}, "hopping along the step's foot": {"prefactor": "4.8e12, 4.8e12, 4.8e12, 4.7e12 (from vibrations of 3.5, 3.8 and 5.6 THz at the site, and 2.7 and 5.8 THz across the saddle)", "PBEsol": "8.8e-4, 1.3e0, 5.1e3, 5.1e5", "r²SCAN+rVV10": "3.0e-2, 2.2e1, 3.8e4, 2.4e6", "RPBE": "4.9e-2, 3.1e1, 5.0e4, 3.0e6", "fastest_over_slowest": "55, 25, 9.8, 5.9"}, "descending by a hop": {"prefactor": "2.3e12, 2.3e12, 2.3e12, 2.3e12 (from vibrations of 2.7, 3.0 and 6.2 THz at the site, and 3.5 and 6.2 THz across the saddle)", "PBEsol": "2.5e2, 2.5e4, 4.9e6, 8.9e7", "r²SCAN+rVV10": "2.1e3, 1.4e5, 1.6e7, 2.3e8", "RPBE": "3.3e4, 1.2e6, 7.8e7, 7.7e8", "fastest_over_slowest": "1.3e2, 49, 16, 8.6"}, "descending by exchange": {"prefactor": "2.7e12, 2.7e12, 2.7e12, 2.6e12 (assumed to be that for hopping on the terrace, so these rates may be tenfold off or more)", "PBEsol": "1.3e5, 3.9e6, 1.8e8, 1.5e9", "r²SCAN+rVV10": "8.2e7, 6.6e8, 7.1e9, 2.7e10", "RPBE": "3.2e5, 7.9e6, 3.0e8, 2.3e9", "fastest_over_slowest": "6.2e2, 1.7e2, 39, 17"}}, "sites_and_saddles_in_PBEsol": {"terrace site": {"nearest_neighbours_A": "1 Rh at 2.42, 2 Rh at 2.43", "distance_beyond_the_edge's_row_A": -3.02, "height_over_the_edge's_row_A": 1.84, "most_displaced_atom_of_the_slab": "Rh, by 0.13 Å", "adatom's_Bader_charge_e": -0.01, "adatom's_Hirshfeld_moment_muB": 0.0, "change_in_the_work_function_eV": -0.33, "atoms_around_the_adatom_A": "Rh 0.00 0.00 0.00; Rh 0.00 1.28 -2.05; Rh -1.44 -1.20 -1.55; Rh 1.44 -1.20 -1.55; Rh -2.67 1.13 -2.04; Rh 2.67 1.13 -2.04; Rh 0.00 -3.35 -1.20; Rh 0.00 -0.78 -3.85"}, "saddle on the terrace": {"nearest_neighbours_A": "2 Rh at 2.38", "distance_beyond_the_edge's_row_A": -3.38, "height_over_the_edge's_row_A": 1.93, "most_displaced_atom_of_the_slab": "Rh, by 0.14 Å", "adatom's_Bader_charge_e": 0.0, "adatom's_Hirshfeld_moment_muB": 0.0, "change_in_the_work_function_eV": -0.33, "adatom's_rough_share_of_the_motion_along_the_path": 0.95, "atoms_around_the_adatom_A": "Rh 0.00 0.00 0.00; Rh -0.72 0.88 -2.10; Rh 0.74 -1.60 -1.60; Rh 1.95 0.76 -2.00; Rh -1.96 -1.47 -1.58; Ru -0.68 -3.70 -1.27; Rh -3.36 0.79 -2.07; Rh 3.37 -1.51 -1.62; Rh 0.67 3.08 -2.53; Rh -0.67 -1.15 -3.89"}, "site at the brink": {"energy_over_the_terrace_site_eV": -0.217, "nearest_neighbours_A": "1 Ru at 2.34, 2 Rh at 2.49", "distance_beyond_the_edge's_row_A": -0.59, "height_over_the_edge's_row_A": 1.86, "most_displaced_atom_of_the_slab": "Ru, by 0.10 Å", "adatom's_Bader_charge_e": -0.07, "adatom's_Hirshfeld_moment_muB": 0.0, "change_in_the_work_function_eV": -0.32, "atoms_around_the_adatom_A": "Rh 0.00 0.00 0.00; Ru -1.24 -1.00 -1.71; Rh 1.57 -0.99 -1.66; Rh 0.17 1.31 -2.11; Rh -2.51 1.26 -2.09; Rh 2.85 1.26 -2.10; Rh 0.16 -0.71 -3.90"}, "saddle of the descent by a hop": {"energy_over_the_terrace_site_eV": 0.372, "nearest_neighbours_A": "1 Ru at 2.25, 1 Rh at 2.41", "distance_beyond_the_edge's_row_A": 0.86, "height_over_the_edge's_row_A": 1.65, "most_displaced_atom_of_the_slab": "Rh, by 0.16 Å", "adatom's_Bader_charge_e": -0.06, "adatom's_Hirshfeld_moment_muB": 0.0, "change_in_the_work_function_eV": -0.28, "adatom's_rough_share_of_the_motion_along_the_path": 0.97, "atoms_around_the_adatom_A": "Rh 0.00 0.00 0.00; Ru 1.27 0.53 -1.78; Rh -1.62 0.49 -1.72; Rh -0.15 2.68 -2.17; Rh 1.20 -1.48 -3.40; Rh -1.49 -1.50 -3.44; Rh -0.14 0.75 -3.98"}, "saddle of the descent by exchange": {"energy_over_the_terrace_site_eV": 0.215, "nearest_neighbours_A": "1 Ru at 2.27, 1 Rh at 2.45, 1 Rh at 2.63", "distance_beyond_the_edge's_row_A": -0.48, "height_over_the_edge's_row_A": 1.25, "most_displaced_atom_of_the_slab": "Ru, by 1.23 Å, with its neighbours 1 Rh at 2.27, 1 Rh at 2.31, 1 Rh at 2.38, 1 Rh at 2.58 Å", "adatom's_Bader_charge_e": -0.09, "adatom's_Hirshfeld_moment_muB": 0.23, "cell's_moment_muB": 0.62, "change_in_the_work_function_eV": -0.12, "adatom's_rough_share_of_the_motion_along_the_path": 0.38, "atoms_around_the_adatom_A": "Rh 0.00 0.00 0.00; Ru 1.08 -1.69 -1.07; Rh -1.02 1.59 -1.56; Rh -2.30 -0.67 -1.08; Rh 1.67 1.51 -1.48; Rh 3.22 -0.65 -1.04; Rh -0.98 -0.47 -3.31; Rh 1.66 -0.46 -3.26; Rh 0.26 -2.83 -2.90"}, "site at the step's foot": {"energy_over_the_terrace_site_eV": -1.342, "nearest_neighbours_A": "1 Rh at 2.50, 1 Ru at 2.52, 1 Rh at 2.53, 1 Rh at 2.60, 1 Rh at 2.69", "distance_beyond_the_edge's_row_A": 2.21, "height_over_the_edge's_row_A": -0.0, "most_displaced_atom_of_the_slab": "Rh, by 0.08 Å", "adatom's_Bader_charge_e": -0.04, "adatom's_Hirshfeld_moment_muB": 0.0, "change_in_the_work_function_eV": -0.09, "atoms_around_the_adatom_A": "Rh 0.00 0.00 0.00; Rh 1.33 0.14 -2.11; Ru 1.28 2.12 -0.47; Rh -1.41 0.14 -2.10; Rh -1.42 2.14 -0.41; Rh -0.04 -2.10 -1.69; Rh -0.04 2.42 -2.64; Rh 2.63 -2.11 -1.73; Rh -2.73 -2.11 -1.73"}, "saddle along the step's foot": {"energy_over_the_terrace_site_eV": -0.412, "nearest_neighbours_A": "1 Rh at 2.39, 1 Rh at 2.62, 2 Rh at 2.64", "distance_beyond_the_edge's_row_A": 2.75, "height_over_the_edge's_row_A": -0.11, "most_displaced_atom_of_the_slab": "Rh, by 0.18 Å", "adatom's_Bader_charge_e": 0.0, "adatom's_Hirshfeld_moment_muB": 0.0, "change_in_the_work_function_eV": -0.1, "adatom's_rough_share_of_the_motion_along_the_path": 0.96, "atoms_around_the_adatom_A": "Rh 0.00 0.00 0.00; Rh 0.00 0.73 -2.27; Rh 0.00 2.58 -0.44; Rh -1.33 -1.55 -1.68; Rh 1.33 -1.55 -1.68; Rh -2.68 0.70 -2.05; Rh 2.68 0.70 -2.05; Ru -2.68 2.71 -0.47; Ru 2.68 2.71 -0.47; Rh 0.00 -3.85 -1.26"}}, "clean_surface": {"work_function_eV": {"PBEsol": 5.07, "r²SCAN+rVV10": 4.99, "RPBE": 4.76}, "largest_Hirshfeld_moment_of_an_atom_muB": {"PBEsol": 0.0, "r²SCAN+rVV10": 1.54, "RPBE": 0.66}}, "free_atom": {"moment_muB": {"PBEsol": 3.0, "r²SCAN+rVV10": 3.0, "RPBE": 3.0}}, "notes_on_the_results": {"doubts": ["For the saddle along the step's foot, the program warned in r²SCAN+rVV10 that a lower magnetic order may exist.", "The clean slab is magnetic in r²SCAN+rVV10 (up to 1.54 μB on an atom) and RPBE (up to 0.66 μB on an atom), but not in PBEsol. That magnetism may be an error of the functional, which its values then carry."]}, "run_times": ["r²SCAN+rVV10 relaxation of a bulk metal in the DFT code (1 atoms): 9 s on 8 vCPUs (AMD EPYC).", "r²SCAN+rVV10 relaxation of a clean slab (80 atoms): 3,126 s on 16 vCPUs (AMD EPYC).", "PBEsol relaxation of a bulk metal in the DFT code (1 atoms): 8 s on 8 vCPUs (AMD EPYC).", "PBEsol relaxation of a clean slab, 2 runs (80 atoms): 268 to 355 s each on 16 vCPUs (AMD EPYC).", "search for sites and paths on the learned potential PET-MAD-S v1.6.0 (81 atoms): 630 s on 8 vCPUs (AMD EPYC).", "PBEsol single points that steer the search in the DFT code, 10 runs (81 atoms): 140 to 291 s each on 16 vCPUs (AMD EPYC).", "search for sites and paths on the learned potential PET-MAD-S v1.6.0, corrected to the DFT points so far, 9 runs (81 atoms): 330 to 2,517 s each on 8 vCPUs (AMD EPYC, Intel Xeon).", "PBEsol points that settle a minimum, and its search for lower states, in the DFT code, 3 runs (81 atoms): 303 to 326 s each on 16 vCPUs (AMD EPYC).", "PBEsol points that settle a saddle, and its search for lower states, in the DFT code, 5 runs (81 atoms): 415 to 776 s each on 16 vCPUs (AMD EPYC).", "PBEsol single point of a clean slab, with the search for lower states, in the DFT code (80 atoms): 335 s on 16 vCPUs (AMD EPYC).", "PBEsol states of a free atom in the DFT code (1 atoms): 15 s on 8 vCPUs (AMD EPYC).", "PBEsol single points for the adatom's vibrations in the DFT code, 6 runs (81 atoms): 166 to 301 s each on 16 vCPUs (AMD EPYC).", "r²SCAN+rVV10 single point of a clean slab, with the search for lower states, in the DFT code (80 atoms): 603 s on 16 vCPUs (AMD EPYC).", "r²SCAN+rVV10 states of a free atom in the DFT code (1 atoms): 35 s on 8 vCPUs (AMD EPYC).", "r²SCAN+rVV10 points that settle a minimum, and its search for lower states, in the DFT code, 3 runs (81 atoms): 1,053 to 1,383 s each on 16 vCPUs (AMD EPYC).", "r²SCAN+rVV10 points that settle a saddle, and its search for lower states, in the DFT code, 5 runs (81 atoms): 1,214 to 1,416 s each on 16 vCPUs (AMD EPYC).", "r²SCAN+rVV10 single points that steer the search in the DFT code, 13 runs (81 atoms): 29 to 92 s each on one H100.", "search for sites and paths on the learned potential PET-MAD-S v1.6.0, corrected to the DFT points so far, 2 runs (81 atoms): 339 to 359 s each on 16 vCPUs (AMD EPYC, Intel Xeon).", "r²SCAN+rVV10 points that settle a saddle, and its search for lower states, in the DFT code, 5 runs (81 atoms): 76 to 156 s each on one H100.", "r²SCAN+rVV10 points that settle a minimum, and its search for lower states, in the DFT code, 2 runs (81 atoms): 67 to 82 s each on one H100.", "RPBE relaxation of a bulk metal in the DFT code (1 atoms): 8 s on 8 vCPUs (AMD EPYC).", "RPBE relaxation of a clean slab, 2 runs (80 atoms): 142 to 754 s each on 16 vCPUs (AMD EPYC).", "RPBE single point of a clean slab, with the search for lower states, in the DFT code (80 atoms): 602 s on 16 vCPUs (AMD EPYC).", "RPBE states of a free atom in the DFT code (1 atoms): 13 s on 8 vCPUs (AMD EPYC).", "RPBE points that settle a minimum, and its search for lower states, in the DFT code, 3 runs (81 atoms): 794 to 1,494 s each on 16 vCPUs (AMD EPYC).", "RPBE points that settle a saddle, and its search for lower states, in the DFT code, 5 runs (81 atoms): 686 to 1,639 s each on 16 vCPUs (AMD EPYC)."]}